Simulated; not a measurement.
{"formula": "Ba4FeRh2O9", "space_group": "P321", "property": "relaxed structure and formation energy", "method": {"name": "r²SCAN+U (U = 2.5 eV on Fe)", "program": "dft", "known_error": "On oxides and halides with a U in our tests, it missed measured formation enthalpies by 0.03 eV per atom and volumes by 1% on average. Its competing phases and elements may have used any of our builds. Put on one zero, their energies agreed within 0.13 meV per atom in nine of ten, but about one magnetic run in fifty ended in another state."}, "notes": ["A learned potential took the relaxation's first steps, and DFT finished it. No distortion of lower symmetry was looked for, except any that an order of spins or orbitals brings, so the crystal may be unstable against one.", "The hull is built from a list of measured and predicted phases of these elements, in the same method. Most of those were relaxed by a learned potential and then loosely by DFT, which in a few left the potential's cell as it was.", "The energies of the metals with a U, and of O₂, F₂ and Cl₂, each have a shift that is fitted to measured formation enthalpies.", "A label such as Ba1 counts that element's sites, in the structure's order.", "The formation energy is relative to bcc Ba, Fe's fitted energy, fcc Rh and O₂'s fitted energy.", "Our list of phases has no other structure of this formula, so none was compared.", "The calculation leaves out spin–orbit coupling, which is strong on Rh, and can change or remove the moments, and with them the order and any gap.", "r²SCAN+U can choose the wrong magnetic order, or give one to a crystal that really has none."], "caution": "Some of these results are doubtful; see the notes after them.", "values": {"formation_energy_eV_per_atom": -2.242, "energy_above_hull_meV_per_atom": 0, "band_gap_eV": 0.33, "gap_is_direct": true, "least_direct_gap_eV": 0.33, "density_g_per_cm3": 6.56, "volume_Å3_per_atom": 15.1, "magnetic_order": "ferrimagnetic", "kind_of_order_is_decided_in_this_method": false, "net_moment_μB_per_formula_unit": 2.0, "dimensions_of_bonding": 3, "is_polar": false, "nearest_neighbours_Å": {"Rh–O": 1.99, "Fe–O": 2.08, "Ba–O": 2.56}, "neighbours": {"Ba1": "8 O (2 at 2.59, 2 at 2.69 and 4 at 2.86 Å)", "Ba2": "10 O at 2.65 to 3.20 Å", "Ba3": "9 O at 2.56 to 3.24 Å", "Fe1 and Fe2": "6 O at 2.08 to 2.11 Å [FeO₆ trigonal prism]", "Rh1, Rh2 and Rh3": "6 O at 1.99 to 2.08 Å [RhO₆ octahedron, angles 82 to 99°]", "O1 and O3": "2 Rh at 2.05 to 2.08 Å (79° apart) and 4 Ba at 2.65 to 2.90 Å", "O2 and O4": "1 Rh at 2.01 Å, 1 Fe at 2.10 to 2.11 Å (Rh–O–Fe 84°) and 4 Ba at 2.59 to 3.20 Å", "O5": "1 Rh at 1.99 Å, 1 Fe at 2.08 Å (Rh–O–Fe 84°) and 4 Ba (1 at 2.56 and 3 at 2.93 to 3.24 Å)"}, "shortest_distances_of_other_pairs_Å": {"Rh–Rh": 2.62, "Fe–Rh": 2.74, "Ba–Rh": 3.33, "Ba–Fe": 3.66, "Ba–Ba": 3.71}, "lowest_mixture_of_other_formulas": [{"formula": "Ba3FeRhO6", "space_group": "R-3c", "share_of_atoms": 0.481, "formation_energy_eV_per_atom": -2.33, "structure_is_by_analogy": true}, {"formula": "Ba9Rh8O24", "space_group": "R-3c", "share_of_atoms": 0.384, "formation_energy_eV_per_atom": -2.039, "structure_is_from": "the Materials Project"}, {"formula": "Ba2Fe2O5", "space_group": "P2_1/c", "share_of_atoms": 0.084, "formation_energy_eV_per_atom": -2.365, "structure_is_from": "the Materials Project"}, {"formula": "Ba5Rh2O9", "space_group": "P321", "share_of_atoms": 0.05, "formation_energy_eV_per_atom": -2.33, "structure_is_by_analogy": true}], "energy_above_that_mixture_meV_per_atom": -21}, "structure": {"cell": {"a": 10.147, "c": 8.129}, "sites": [["Ba", "3e", 0.3622, 0, 0], ["Ba", "3f", 0.3299, 0, 0.5], ["Ba", "6g", 0.027, 0.6942, 0.7525], ["Fe", "1a", 0, 0, 0], ["Fe", "2d", "1/3", "2/3", 0.2406], ["Rh", "2c", 0, 0, 0.3388], ["Rh", "2d", "1/3", "2/3", 0.577], ["Rh", "2d", "1/3", "2/3", 0.9002], ["O", "3f", 0.8446, 0, 0.5], ["O", "6g", 0.0079, 0.1539, 0.1772], ["O", "6g", 0.1687, 0.516, 0.7383], ["O", "6g", 0.19, 0.6801, 0.0615], ["O", "6g", 0.1905, 0.6772, 0.4166]], "relaxed_in": "r²SCAN+U (U = 2.5 eV on Fe)", "before_relaxation": {"source": "a guess, made by putting other elements into another crystal's structure, and relaxing or resizing it with learned potentials", "space_group": "P321", "cell": {"a": 10.133, "c": 8.211}, "sites": [["Ba", "3e", 0.3641, 0, 0], ["Ba", "3f", 0.3388, 0, 0.5], ["Ba", "6g", 0.0273, 0.6952, 0.7511], ["Fe", "1a", 0, 0, 0], ["Fe", "2d", "1/3", "2/3", 0.2383], ["Rh", "2c", 0, 0, 0.3337], ["Rh", "2d", "1/3", "2/3", 0.5717], ["Rh", "2d", "1/3", "2/3", 0.9045], ["O", "3f", 0.8486, 0, 0.5], ["O", "6g", 0.0062, 0.1528, 0.1724], ["O", "6g", 0.1703, 0.5161, 0.7386], ["O", "6g", 0.1888, 0.6788, 0.0653], ["O", "6g", 0.1901, 0.6774, 0.4115]]}}, "notes_on_the_results": {"notes": ["Through its 8 O, Ba1 shares faces with 4 Ba and 2 Rh, edges with 4 Ba and 3 Fe, and corners with 4 Ba and 4 Rh. Through its 10 O, Ba2 shares faces with 6 Ba and 4 Rh, edges with 2 Ba and 2 Fe, and corners with 6 Ba, 2 Fe and 2 Rh. Through its 9 O, Ba3 shares faces with 6 Ba and 3 Rh, edges with 2 Ba and 2 Fe, and corners with 4 Ba, 2 Fe and 3 Rh. Through its 6 O, each Fe shares faces with 2 Rh, edges with 9 Ba, and corners with 6 Ba. Through its 6 O, each Rh shares faces with 6 Ba, 1 Fe and 1 Rh, and corners with 6 Ba.", "The relaxed crystal is itself among the listed phases, one built by analogy with a form of Sr₄FeRh₂O₉.", "The magnetic order is undecided, since the lowest states are too close to rank with confidence.", "Occupations of the d shells' natural orbitals, out of 1 for each spin, with U = 2.5 eV on Fe: Fe1, majority 1.00 × 3, 0.99 × 2 and minority 0.27 × 2, 0.13 × 2, 0.09; Fe2, majority 1.00 × 5 and minority 0.27 × 2, 0.13 × 2, 0.09.", "The electrons with a U may settle in several states, and this is the lowest that a search found in this cell.", "The band gap is direct, at L. Both edges of the gap belong to the minority spin. The conduction bands are as low at A, to within 0.01 eV.", "The crystal has moments on Rh, which has no U, and in our tests on such compounds the gap in r²SCAN+U was typically a third of HSE06's."]}, "run_times": {"relaxation_and_ground_state": ["The learned potential PET-OMat, first guess at the structure, which DFT may not use (48 atoms): 8 s on 4 vCPUs (Intel Xeon).", "r²SCAN+U single point, 23 runs (spin-polarised): from 15 s (48 atoms, 9 k-points, light settings) to 3.2 min (96 atoms, 40 k-points) on 16 vCPUs (AMD EPYC), summing to 21 min.", "r²SCAN+U search for the lowest filling of the orbitals (48 atoms, 9 k-points, spin-polarised, light settings): 7.0 min on 4 vCPUs (AMD EPYC).", "r²SCAN+U search for the lowest filling of the orbitals (48 atoms, 9 k-points, spin-polarised, light settings): 40 s on 16 vCPUs (AMD EPYC).", "r²SCAN+U relaxation (48 atoms, 80 k-points, spin-polarised, 6 steps): 2.0 min on 16 vCPUs (AMD EPYC).", "r²SCAN+U single point, 9 runs (light settings): from 1.8 min (48 atoms, 36 k-points) to 7.0 min (96 atoms, 24 k-points, spin-polarised) on 16 vCPUs (AMD EPYC), summing to 39 min.", "r²SCAN+U single point with band energies, 2 runs (48 atoms, 80 k-points, spin-polarised): 2.1 min (bands at 47 k-points) and 3.0 min (bands at 70 k-points) on 16 vCPUs (AMD EPYC).", "Together these used 19 vCPU-hours."]}}